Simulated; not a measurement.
{"formula": "Ba2Au4Sn3Bi", "space_group": "P-4m2", "property": "Mössbauer parameters", "of": {"nucleus": "197Au"}, "method": {"name": "r²SCAN", "program": "dft", "known_error": "Those of linear gold(I) were 11 to 38% too small, and those of square-planar gold(III) up to 1.9 mm/s off, most of all where the measured one is near zero."}, "notes": ["Spin–orbit coupling is left out, which can move the gradients at and beside Au, Sn and Bi. In our tests it moved some heavy elements' by next to nothing, and Bi's in Bi₂Se₃ by over half.", "The line was fitted to shifts from −1.47 to +2.45 mm/s, so one outside that range may be further off."], "caution": "Some of these results are doubtful; see the notes after them.", "structure": {"cell": {"a": 4.898, "c": 11.276}, "sites": [["Ba", "2g", 0, 0.5, 0.239], ["Au", "1a", 0, 0, 0], ["Au", "1b", 0.5, 0.5, 0], ["Au", "2g", 0, 0.5, 0.6386], ["Sn", "1c", 0.5, 0.5, 0.5], ["Sn", "2g", 0, 0.5, 0.8796], ["Bi", "1d", 0, 0, 0.5]], "relaxed_in": "r²SCAN", "starting_structure": "a calculated one from the Alexandria database"}, "values": {"sites": {"Au1": {"isomer_shift_mm_per_s": null, "quadrupole_splitting_mm_per_s": -0.56, "Vzz_1e21_V_per_m2": -5.28, "asymmetry": 0, "Vzz_axis": "along c"}, "Au2": {"isomer_shift_mm_per_s": null, "quadrupole_splitting_mm_per_s": -0.63, "Vzz_1e21_V_per_m2": -5.92, "asymmetry": 0, "Vzz_axis": "along c"}, "Au3": {"isomer_shift_mm_per_s": null, "quadrupole_splitting_mm_per_s": -0.63, "Vzz_1e21_V_per_m2": -5.8, "asymmetry": 0.37, "Vzz_axis": "along c (towards a neighbouring Sn)"}}}, "ground_state": {"method": "r²SCAN", "program": "dft", "energy_above_hull_meV_per_atom": 12, "magnetic_order": "none"}, "notes_on_the_results": {"notes": ["The parameters are for atoms at rest. Velocities are for the γ ray of 77.3 keV. The splitting has the sign of eQVzz, for the ground level's tabulated quadrupole moment Q of +547 mb (Stone, IAEA, INDC(NDS)-0833, 2021). A site's number counts its element's sites in the structure's order.", "At Au1 the isomer shift comes out as +3.13 mm/s.", "At Au2 the isomer shift comes out as +3.12 mm/s.", "At Au2, a coarser mesh of k-points changes the quadrupole splitting by 0.08 mm/s.", "At Au3 the isomer shift comes out as +3.22 mm/s.", "By Löwdin's projections in the DFT code, Au1's d orbitals hold 9.66 electrons, and dxy + dx²−y² − (dxz + dyz)/2 − dz² is 0.00, with z along the axis of Vzz; Au2's d orbitals hold 9.66 electrons, and dxy + dx²−y² − (dxz + dyz)/2 − dz² is 0.00, with z along the axis of Vzz; Au3's d orbitals hold 9.65 electrons, and dxy + dx²−y² − (dxz + dyz)/2 − dz² is +0.01, with z along the axis of Vzz. These counts move charge from anions to cations, so they compare only between sites with like neighbours, and to about 0.03 electron. A positive imbalance makes Vzz more positive, but uneven p orbitals, which aren't counted, often outweigh it.", "The isomer shift is against a source in Pt, from the density at the nucleus by a straight line that is fitted to the measured shifts of 12 sites. It misses those by nearly a fifth of their range, so the shift isn't given as a value."]}, "run_times": {"this_property": ["r²SCAN single point with electric field gradients (10 atoms, 1,440 k-points): 3.4 min on 4 vCPUs (Intel Xeon).", "r²SCAN single point with electric field gradients on a coarser k-mesh as a check (10 atoms, 648 k-points): 70 s on 4 vCPUs (Intel Xeon).", "r²SCAN single point (10 atoms, 294 k-points): 46 s on 4 vCPUs (AMD EPYC).", "Together these used 21 vCPU-minutes."]}}